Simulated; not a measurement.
{"formula": "ScCoB4", "space_group": "Pbam", "property": "optical response and colour of a metal", "method": {"name": "r²SCAN", "program": "dft", "known_error": "In our tests on 21 metals, its reflectance near 633 nm missed the measured one by 4 percentage points in the median, but by 19 to 28 in copper, TiN and AuAl₂, and in an earlier test by 38 in VN."}, "notes": ["The spectrum is that of independent particles, without local fields or spin–orbit coupling. The free electrons' damping isn't calculated, but taken as 0.1 eV. The transitions between bands are smeared by 0.1 eV, and their lifetimes, which would smooth peaks and dips, are left out.", "A reflectance is a flat surface's at normal incidence, and the colour is that of its mirror reflection in daylight. They and ε are means over polarisations. The film is free-standing and has that mean ε, and the sunlight is AM1.5G. The sphere is far smaller than the wavelength, and a value for a range is a mean over photon energy.", "The lowest plasmon is taken as the first energy at which ε₁ rises through zero with an ε₂ under 2, or under 5 if that zero is sharp. The strongest peak of energy loss can lie far higher. Over 8 eV ε₁ often grazes zero, so the plasmon can be many eV wide, and another zero could have counted. Its energy hasn't been tested against measurement."], "structure": {"cell": {"a": 5.757, "b": 11.142, "c": 3.204}, "sites": [["Sc", "4g", 0.13, 0.1497, 0], ["Co", "4g", 0.1363, 0.41, 0], ["B", "4h", 0.0215, 0.6936, 0.5], ["B", "4h", 0.1133, 0.5477, 0.5], ["B", "4h", 0.1353, 0.9684, 0.5], ["B", "4h", 0.2115, 0.814, 0.5]], "relaxed_in": "r²SCAN", "starting_structure": "a calculated one from the Materials Project"}, "values": {"unscreened_plasma_energy_of_free_electrons_eV": 2.8, "least_unscreened_plasma_energy_over_polarisations_eV": 2.64, "polarisation_of_plasmon_and_onset": "along a", "lowest_plasmon_eV": 22.55, "interband_onset_eV": null, "reflectance_percent": {"450 nm": 43, "550 nm": 42, "633 nm": 45, "650 nm": 45}, "permittivity_at_633_nm": {"ε1": 6.2, "ε2": 16}, "interband_ε2": {"0.5 eV": 47, "0.75 eV": 33, "1 eV": 29, "1.25 eV": 19, "1.5 eV": 15, "2 eV": 15, "3 eV": 14, "5 eV": 9.2}, "colour_CIELAB": {"L*": 71, "a*": 2, "b*": 0, "C*": 2}, "sunlight_absorbed_by_an_opaque_piece_percent": 51, "daylight_through_a_10_nm_film_percent": 30, "width_of_hyperbolic_range_eV": 0.0, "absorption_of_a_small_sphere_in_water_um2_per_um3": {"400 to 700 nm": 13, "700 to 1350 nm": 6.6}, "mean_interband_ε2_from_800_to_2500_nm": 27}, "ground_state": {"method": "r²SCAN", "program": "dft", "energy_above_hull_meV_per_atom": 0, "magnetic_order": "none"}, "notes_on_the_results": {"notes": ["The free electrons' plasma energy is 2.80 eV (3.0 along a, 2.8 along b and 2.6 along c). The plasmon is given for light polarised along a, where the crystal conducts best. That polarisation's ε₁ first rises through zero at 0.61 eV, but with an ε₂ of 38 that is too damped to count as a plasmon. The lowest zero that is sharp, or has little loss, is the plasmon at 22.55 eV.", "For light polarised along a, the ε₂ of the transitions between bands is already over 1 at 0.3 eV, the lowest energy that is looked at, so no onset is given. A clear window, in which it stays under 1 just above the plasmon, is looked for only where the plasmon lies under 5 eV.", "At 633 nm, depending on the polarisation, it reflects 44% along a, 42% along b and 50% along c, a contrast of 8 points.", "The absorption of a small sphere of it in water has no strong, clear peak between 0.5 and 5 eV, but rises to 50 μm² per μm³ by 5 eV. The sphere's plasmon needs ε₁ near −3.5 and a small ε₂.", "From 5.35 eV to 6.88 eV, ε₁ is negative for one polarisation and positive for another, and that is the widest of several such stretches. But to count as hyperbolic it has to be larger in size than ε₂ in both, and no such range is 0.05 eV wide. Within that stretch it comes nearest at 6.18 eV, where ε is 1.6 + 6.0i along a, 1.8 + 5.7i along b and −1.7 + 5.3i along c."]}, "run_times": {"this_property": ["r²SCAN single point with independent-particle optics (24 atoms, 288 k-points, 113 empty bands): 15 min on 16 vCPUs (AMD EPYC)."]}}